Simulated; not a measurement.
{"formula": "SrTi(BO3)2", "space_group": "R-3", "property": "Seebeck coefficient against doping and temperature", "of": {"carriers": "holes"}, "method": {"name": "Boltzmann equation at a constant relaxation time, on HSE06's bands with spin–orbit coupling, as our own script fitted them to its levels and r²SCAN's", "program": "The DFT code and BoltzTraP2 26.3.1", "known_error": "In our only tests with gaps over 1 eV in r²SCAN, on three oxides and TiCoSb, whose gaps reach 2.2 eV, it fell short of all 14 measured coefficients, typically by a third."}, "notes": ["BoltzTraP2 interpolated the bands from 148 k-points that symmetry leaves distinct, and misses further points near the edges by about 1 meV.", "Each mass is that of one parabolic band with as many holes and the same conductivity or Seebeck coefficient.", "The values without an axis are for grains of all orientations side by side.", "While one sign of carrier conducts, the coefficient depends on how the relaxation time changes with energy, and not on its length. The second set of values has scattering in proportion to the density of states, which in doped crystals missed measurements by more, nearly always falling short, and sometimes had the wrong sign.", "Doping only moves the Fermi level in the static crystal's bands, which is crude at 10²¹ per cm³. Phonon drag and polarons are left out, and whether the crystal can be so doped or so heated isn't calculated.", "The remaining notes are on the crystal's structure and ground state.", "In a wide-gap oxide of Ti, V, Nb, Ta, Mo or W, the gap in r²SCAN is typically 0 to 15% below the measured edge of absorption, by our tests."], "caution": "Some of these results are doubtful; see the notes after them.", "values": {"net_doping_per_cm3": [1e+18, 1e+19, 1e+20, 1e+21], "seebeck_coefficient_microvolt_per_K": {"300 K": [706, 508, 313, 144], "600 K": [805, 607, 409, 217], "900 K": [847, 649, 450, 254]}, "seebeck_coefficient_with_scattering_by_density_of_states_microvolt_per_K": {"300 K": [630, 432, 237, 62], "600 K": [735, 537, 339, 150], "900 K": [794, 596, 398, 204]}, "seebeck_coefficient_by_axis_microvolt_per_K": {"a": {"300 K": [706, 508, 314, 144], "600 K": [806, 608, 410, 218], "900 K": [847, 649, 451, 254]}, "c": {"300 K": [702, 504, 309, 139], "600 K": [801, 603, 405, 213], "900 K": [845, 647, 449, 252]}}, "conductivity_over_relaxation_time_1e18_per_ohm_m_s": {"300 K": [0.013, 0.13, 1.3, 10], "600 K": [0.0074, 0.074, 0.73, 6.6], "900 K": [0.005, 0.05, 0.5, 4.7]}, "conductivity_over_relaxation_time_by_axis_1e18_per_ohm_m_s": {"a": {"300 K": [0.016, 0.16, 1.6, 13], "600 K": [0.0093, 0.093, 0.92, 8.3], "900 K": [0.0064, 0.064, 0.63, 5.9]}, "c": {"300 K": [0.0065, 0.064, 0.63, 5.1], "600 K": [0.0036, 0.036, 0.35, 3.1], "900 K": [0.0024, 0.024, 0.24, 2.2]}}, "fermi_level_below_the_valence_band_top_eV": {"300 K": [-0.15, -0.09, -0.03, 0.05], "600 K": [-0.37, -0.25, -0.13, -0.01], "900 K": [-0.62, -0.44, -0.26, -0.08]}, "conductivity_mass_in_electron_masses": {"300 K": [2.2, 2.2, 2.2, 2.7], "600 K": [3.8, 3.8, 3.9, 4.3], "900 K": [5.6, 5.6, 5.6, 6.0]}, "seebeck_mass_in_electron_masses": {"300 K": [5.2, 5.2, 5.2, 5.7], "600 K": [5.6, 5.6, 5.6, 5.6], "900 K": [5.1, 5.1, 5.1, 5.0]}, "highest_power_factor_over_relaxation_time_1e10_W_per_m_K2_s": {"300 K": 21, "600 K": 31, "900 K": 30}, "doping_at_that_power_factor_per_cm3": {"300 K": 9e+20, "600 K": 1e+21, "900 K": 1e+21}, "seebeck_coefficient_at_that_power_factor_microvolt_per_K": {"300 K": 148, "600 K": 217, "900 K": 254}, "gap_of_these_bands_eV": 4.83}, "structure": {"cell": {"a": 4.916, "c": 16.144}, "sites": [["Sr", "3a", 0, 0, 0], ["Ti", "3b", 0, 0, 0.5], ["B", "6c", 0, 0, 0.2352], ["O", "18f", 0.026, 0.4291, 0.9045]], "relaxed_in": "r²SCAN", "starting_structure": "a calculated one, made by putting other elements into a structure from the Materials Project or the Crystallography Open Database and relaxing it with the learned potential PET-OMat"}, "ground_state": {"method": "r²SCAN", "program": "dft", "energy_above_hull_meV_per_atom": 8, "magnetic_order": "none"}, "notes_on_the_results": {"notes": ["The bands are r²SCAN's, corrected by a fit to HSE06's own levels at 53 k-points. Near the edges the fit misses a point that is left out of it by about 2 meV, on average.", "The bands have a gap of 4.83 eV, against a gap of 3.48 eV in r²SCAN with spin–orbit coupling.", "Within 0.3 eV of their top, the valence bands have maxima at the zone-boundary point k = (0, 0.5, 1) (3 valleys), at the zone-boundary point k = (0, 0, 1.5) (one valley, 0.10 eV lower), at Γ (one valley, 0.12 eV lower) and at a point near k = (0.2, −0.18, 0.34) (6 valleys, 0.22 eV lower). Here k is in the reciprocal axes of the conventional cell. Valleys with a barrier of under 15 meV between them count as one.", "The highest power factor is sought among the dopings of 10¹⁷ to 10²¹ per cm³ that give the coefficient the carriers' own sign, and leave the Fermi level within 0.5 eV of the gap. At 600 and 900 K it is still rising at one of those limits."]}, "run_times": {"this_property": ["r²SCAN+SOC single point with band energies, 3 runs (10 atoms, 98 k-points): from 3 s (bands at 14 k-points) to 25 s (bands at 111 k-points) on 16 vCPUs, summing to 40 s.", "r²SCAN+SOC single point with band energies (10 atoms, 98 k-points, bands at 3 k-points): 16 s on 4 vCPUs (Intel Xeon).", "Gaussian-process model of a hybrid's correction to the bands, 3 runs: 2 s each on 4 vCPUs (AMD EPYC), summing to 6 s.", "HSE06+SOC single point with band energies, 2 runs (10 atoms, 4×4×4 k-mesh, light settings): 35 s (bands at 22 k-points) and 82 s (bands at 17 k-points) on 16 vCPUs.", "BoltzTraP2, band interpolation and Boltzmann transport (10 atoms, 11 bands, 148 irreducible k-points): 9 s on 4 vCPUs (AMD EPYC).", "BoltzTraP2, band interpolation and search for valleys (10 atoms, 11 bands, 148 irreducible k-points): 4 s on 4 vCPUs (AMD EPYC).", "Together these used 44 vCPU-minutes."]}}